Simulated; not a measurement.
{"formula": "ZrNb3(PO4)6", "space_group": "R3", "property": "surface energy and band edges", "of": {"face": "(1 0 -1 4)", "terminations": ["Nb2O4, with O at 0.31 Å beneath it as cut", "ZrNbO4, with O at 0.38 Å beneath it as cut"]}, "method": {"name": "r²SCAN on a slab, with HSE06 for the band edges that are marked so", "program": "dft", "known_error": "Magnets with a gap are untested, and on ten faces of other crystals ionisation energies were on average 0.8 eV too low in r²SCAN and 0.4 eV off in HSE06, and up to 1.7 and 1.1 too low."}, "notes": ["The slab was started in the crystal's magnetic order, and no other was tried at the face.", "The moments are sizes, for each element's outermost atoms, however deep those lie. Each is within a sphere whose radius is about 0.4 of its atom's shortest bond, so a change in that bond at the face changes the value by that alone.", "The cut breaks 5.4 Nb–O (1.95 to 2.01 Å) and 1.8 Zr–O (2.06 Å) bonds per nm², for the two new faces together.", "The slab's two sides differ, so its energy and stress are their means, and any pair of numbers is in the order of the terminations.", "The slab's atoms weren't shaken in DFT, so any distortion that orders the orbitals at the face may have been missed. In our tests with a U on six faces whose ions have a choice of orbitals, shaking lowered two surface energies, by 12 and 23%.", "The slab is bare and stoichiometric. A learned potential (PET-OMat) chose its cut and starting positions, from which r²SCAN relaxed it, with its middle held. A reconstruction may have been missed.", "The remaining notes are on the crystal's structure and ground state.", "r²SCAN can choose the wrong magnetic order, or give one to a crystal that really has none."], "caution": "The crystal's structure or ground state is in some doubt; see the notes after the results.", "structure": {"cell": {"a": 8.784, "c": 22.283}, "sites": [["Zr", "3a", 0, 0, 0.0003], ["Nb", "3a", 0, 0, 0.2186], ["Nb", "3a", 0, 0, 0.502], ["Nb", "3a", 0, 0, 0.7189], ["P", "9b", 0.0492, 0.3834, 0.7769], ["P", "9b", 0.0566, 0.6747, 0.2776], ["O", "9b", 0.0066, 0.8222, 0.5547], ["O", "9b", 0.0257, 0.8314, 0.2683], ["O", "9b", 0.0431, 0.2083, 0.056], ["O", "9b", 0.042, 0.2075, 0.7691], ["O", "9b", 0.154, 0.4728, 0.1207], ["O", "9b", 0.1596, 0.7072, 0.6172], ["O", "9b", 0.1606, 0.4748, 0.833], ["O", "9b", 0.1706, 0.7117, 0.3332]], "relaxed_in": "r²SCAN", "starting_structure": "a guess, made by putting other elements into another crystal's structure, and relaxing or resizing it with learned potentials", "slab": {"atoms": 170, "thickness_A": 22.5, "surface_cell": {"a": 8.78, "b": 12.57, "gamma": 90.0}}}, "values": {"mean_surface_energy_J_per_m2": 1.17, "ionisation_energy_eV": [5.27, 4.61], "electron_affinity_eV": [5.14, 4.47], "ionisation_energy_hse06_eV": [5.89, 5.21], "electron_affinity_hse06_eV": [4.96, 4.28], "mean_tensile_surface_stress_averaged_over_directions_N_per_m": 0.3, "outer_atoms_move_out_from_slab_middle_A": [{"Nb": -0.47, "O": {"least": -0.19, "greatest": -0.01}}, {"O": {"least": -0.11, "greatest": 0.17}, "Nb": -0.42, "Zr": -0.43}], "moment_within_spheres_of_topmost_atoms_μB": [{"Nb": 0.38}, {"Nb": 0.36}], "their_moment_within_spheres_in_the_crystal_μB": [{"Nb": {"least": 0.03, "greatest": 0.39}}, {"Nb": 0.09}]}, "ground_state": {"method": "r²SCAN", "program": "dft", "energy_above_hull_meV_per_atom": 0, "magnetic_order": "ferromagnetic"}, "notes_on_the_results": {"notes": ["Another cut of this face gives 0.98 J/m², as the mean of its two sides.", "The remaining notes are on the crystal's structure and ground state.", "Without a U, the gap in r²SCAN of a compound with moments on an open d shell can be several times too narrow."]}, "run_times": {"this_property": ["The learned potential PET-OMat, first guess at the structure, which DFT may not use (34 atoms): 22 s on 4 vCPUs (AMD EPYC).", "The learned potential PET-OMat, screening and relaxations of candidate slabs, 7 runs: from 11 s (at most 96 atoms) to 16 min (at most 200 atoms, 12 faces) on 16 vCPUs, summing to 31 min.", "r²SCAN single point, 30 runs (spin-polarised): from 78 s (34 atoms, 96 k-points) to 35 min (102 atoms, 49 k-points, cell with vacuum) on 16 vCPUs, summing to 5.5 h.", "r²SCAN single point, 7 runs (170 atoms, spin-polarised, cell with vacuum): from 25 min to 37 min (both of those: 35 k-points) on 32 vCPUs (Intel Xeon), summing to 3.4 h.", "r²SCAN relaxation in a fixed cell, 14 runs (spin-polarised, cell with vacuum): from 4.4 min (68 atoms, 9 k-points, 9 steps) to 52 min (170 atoms, 6 k-points, 23 steps) on 16 vCPUs, summing to 4.1 h.", "r²SCAN relaxation in a fixed cell, 3 runs (170 atoms, 15 k-points, spin-polarised, cell with vacuum): from 17 min (6 steps) to 60 min (17 steps) on 32 vCPUs (Intel Xeon), summing to 1.7 h.", "r²SCAN single point with band energies, 4 runs (spin-polarised): from 14 s (34 atoms, 16 k-points, bands at 1 k-point) to 35 min (170 atoms, 12 k-points, bands at 17 k-points, cell with vacuum) on 16 vCPUs (Intel Xeon), summing to 68 min.", "r²SCAN single point with band energies, 3 runs (170 atoms, bands at 17 k-points, spin-polarised, cell with vacuum): from 36 min (35 k-points) to 44 min (28 k-points) on 32 vCPUs (Intel Xeon), summing to 2.0 h.", "HSE06 single point with band energies, 3 runs (34 atoms, 16 k-points, spin-polarised): from 96 s (bands at 3 k-points) to 10 min (bands at 19 k-points) on 16 vCPUs, summing to 15 min.", "PBEsol+U single point, 2 runs (34 atoms, 9 k-points, spin-polarised): 25 s each on 4 vCPUs (AMD EPYC).", "PBEsol+U search for the lowest filling of the orbitals (34 atoms, 9 k-points, spin-polarised, light settings): 3.9 min on 4 vCPUs (AMD EPYC).", "HSE06 single point with band energies (34 atoms, 16 k-points, bands at 18 k-points, spin-polarised): 5.5 min on 16 vCPUs (AMD EPYC).", "HSE06 single point, 5 runs (spin-polarised, cell with vacuum): from 10 min (102 atoms, 4 k-points) to 40 min (102 atoms, 6 k-points) on 16 vCPUs (Intel Xeon), summing to 2.0 h.", "Together these used 444 vCPU-hours.", "These runs were for 7 cuts of its faces together."]}}